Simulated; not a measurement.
{"formula": "CuGaI4", "space_group": "I-4", "property": "orbital make-up of the electronic states", "method": {"name": "r²SCAN+rVV10, with Löwdin's projections of the states", "program": "our DFT code", "known_error": "In our tests on 61 crystals, our DFT code and VASP agreed within 0.05 eV on a centre and 1 point on a share nine times in ten, but another choice of orbitals often changes a share by 10 to 60% of itself, and typically moves a centre by 0.1 eV, or by 0.3 for an early metal's d and 0.7 for a metal's p."}, "notes": ["Our DFT code projects the states on free atoms' orbitals, made orthogonal by Löwdin's method, and our own script averages over energy, so counts and shares are approximate.", "A shell's centre is the mean energy of the middle 80% of its filled states, over all its element's atoms, and its marks are the means around their 10% and 90% points. Its count includes its share of the bonds, so a formally empty shell has one too.", "Energies are from the valence-band top, and states are counted down to −12 eV, or −17 for Ga 4s, Ga 4p and I 5p. A shell may have gaps between its marks, so its centre is a mean and needn't be a level. Weight in a distant band can pull a mark far out, and the centre too.", "The shares of the highest filled and the lowest empty state are means over any states that are degenerate with them. Those within 0.3 eV can differ, since a flatter band nearby can outweigh that state.", "The rest of the states lies in shells that aren't named, such as most elements' outer s, or in no orbital, as between the atoms. Most metals' empty p shells aren't projected on, so their neighbours' counts and shares take in part of that weight.", "These states are calculated without spin–orbit coupling, which would split I 5p.", "The remaining notes are on the crystal's structure and ground state.", "r²SCAN+rVV10 puts Cu's and Ag's filled d levels too high, so such a compound's gap is typically 1 to 2 eV too narrow, and can close.", "With spin–orbit coupling a gap in r²SCAN+rVV10 is usually too narrow, so it needn't be nearer the real one than the gap without."], "structure": {"cell": {"a": 6.07, "c": 11.472}, "sites": [["Cu", "2a", 0, 0, 0], ["Ga", "2c", 0, 0.5, 0.25], ["I", "8g", 0.2439, 0.2492, 0.3772]], "relaxed_in": "r²SCAN+rVV10", "starting_structure": "a measured one from the Crystallography Open Database"}, "values": {"filled_shells": {"Cu 3d": {"electrons_per_atom": 9.8, "centre_eV": -1.01, "lower_mark_eV": -2.6, "upper_mark_eV": -0.2}, "Ga 4s": {"electrons_per_atom": 1.1, "centre_eV": -7.56, "lower_mark_eV": -13.3, "upper_mark_eV": -5.2}, "Ga 4p": {"electrons_per_atom": 1.8, "centre_eV": null, "lower_mark_eV": null, "upper_mark_eV": -2.1}, "I 5p": {"electrons_per_atom": 5.2, "centre_eV": -2.53, "lower_mark_eV": -4.5, "upper_mark_eV": -0.7}}, "shares_within_0.3_eV_of_the_valence_band_top_percent": {"Cu 3d": 54, "I 5p": 43, "Ga 4p": 1, "the rest": 2}, "shares_within_0.3_eV_of_the_conduction_band_bottom_percent": {"I 5p": 49, "Ga 4s": 38, "Cu 3d": 2, "the rest": 10}, "shares_of_the_highest_filled_state_percent": {"I 5p": 55, "Cu 3d": 43, "the rest": 2}, "shares_of_the_lowest_empty_state_percent": {"I 5p": 49, "Ga 4s": 35, "Cu 3d": 5, "the rest": 11}}, "ground_state": {"method": "r²SCAN+rVV10", "program": "our DFT code", "energy_above_hull_meV_per_atom": 0, "magnetic_order": "none"}, "notes_on_the_results": {"notes": ["Part of Ga 4p lies far down, among the s bands, which pull its lower mark down to −12.7 eV, and can pull its centre too, which comes out at −5.90 eV, so neither is given as a value."]}, "run_times": {"this_property": ["Our DFT code, r²SCAN+rVV10 single point with density of states (6 atoms, 5×5×5 k-mesh, 11×11×11 k-mesh for the density of states): 24 s on 16 vCPUs (AMD EPYC)."]}}